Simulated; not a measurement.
{"formula": "Y2ZnO4", "space_group": "C2/m", "property": "point defect", "of": {"defect": "Li on Zn's site"}, "method": {"name": "HSE06 supercell at one k-point, with the atoms held where r²SCAN left them after a search in PBEsol, and corrected for its size", "program": "VASP 6.6.1, with our DFT code for the band gap and the permittivities, and pydefect 0.10.1 for the correction", "known_error": "Only two deep acceptors' levels were checked, which were 0.06 and 0.13 eV deeper than measured; it binds localised holes less deeply than our study in r²SCAN, by up to 2 eV in the widest gaps."}, "notes": ["Charges from +1 to −1 were calculated, in a supercell of 70 atoms whose images lie 9.7 Å apart. There, at one mean-value k-point, away from Γ, VASP relaxed nine defect structures with PBEsol, and then, with r²SCAN, the best at each charge that the defect held. A relaxation stops, often at its first step in the second functional, once it is predicted to gain under 4 meV more in the first or 8 meV in the second, and that gain is counted. One that runs out of steps may have up to 50 meV left. The size correction (after Kumagai and Oba) uses a static permittivity of 11 to 25 by axis.", "This Li has no valence electron left to give once the defect's charge is −1, so at +1 the further holes are on the host's atoms. Only the nearest neighbours are listed, so longer bonds may be left out.", "The remaining notes are on the crystal's structure and ground state.", "The gap in r²SCAN is typically 20 to 30% too narrow, by our tests."], "caution": "Some of these results are doubtful; see the notes after them.", "values": {"host_band_gap_eV": 4.63, "stable_charges": [1, -1], "transition_levels": [{"charges": "+1/-1", "above_valence_band_eV": 0.77, "below_conduction_band_eV": 3.86}]}, "structure": {"cell": {"a": 13.357, "b": 3.541, "c": 9.724, "beta": 121.08}, "sites": [["Y", "4i", 0.1132, 0, 0.4517], ["Y", "4i", 0.3433, 0, 0.1874], ["Zn", "4i", 0.349, 0, 0.7898], ["O", "4i", 0.0809, 0, 0.6544], ["O", "4i", 0.2548, 0, 0.3677], ["O", "4i", 0.298, 0, 0.9326], ["O", "4i", 0.4546, 0, 0.7211]], "relaxed_in": "r²SCAN", "starting_structure": "a guess, made by putting other elements into another crystal's structure, and relaxing or resizing it with learned potentials"}, "ground_state": {"method": "r²SCAN", "program": "our DFT code", "energy_above_hull_meV_per_atom": 63, "magnetic_order": "none"}, "notes_on_the_results": {"notes": ["VASP then ran HSE06 on three of the defect's structures and on the perfect cell, with the atoms held. Those are the states that were stable in r²SCAN or might become so, and the hybrid hasn't tested any other charge. The valence-band top is the perfect cell's highest level, moved by r²SCAN's step from its k-point to the true top, and the gap of 4.6 eV is HSE06's by our DFT code.", "As the Fermi level rises through the gap, the defect's charge goes from +1 to −1. (+1/−1) lies 0.77 eV above the valence-band top and 3.86 eV below the conduction-band bottom. It takes more than one electron at once (negative U), and there the charge 0 lies 0.12 eV higher.", "Counting from the valence-band top, the study from r²SCAN's energies, in the same gap, has (+1/0) unsettled at 0.29 eV; (0/−1) at 1.00 eV. That study's energy at a charge of 0 isn't plain r²SCAN's, whose self-interaction tends to spread a carrier. The trapped hole's energy is taken from its orbital, as calculated in the same structure without that carrier.", "At a charge of −1, it has 2 O at 1.88 Å, where Zn had 2 O at 1.84 Å. At a charge of +1, it has 2 O at 1.81 to 1.87 Å, where Zn had 2 O at 1.84 Å, and two O have formed a bond of 1.55 Å.", "At a charge of +1, HSE06 leaves a force of 1.1 eV/Å, net of any in the perfect cell, on an atom, so that state might gain up to some tenths of an eV by relaxing. With self-interaction taken out, the study in r²SCAN traps a hole 1.00 eV from the valence-band top, at a charge of 0. Methods can differ by half an eV or more on such a carrier, even on one structure.", "HSE06 often makes so wide a gap too narrow, by a few tenths of an eV or, in the widest, by over 2 eV, so levels may lie further from one edge or both than is given, and one just inside the true gap may be missed."]}, "run_times": {"this_property": ["Our DFT code, r²SCAN single point (14 atoms, 54 k-points): 9 s on 4 vCPUs (Intel Xeon).", "Our DFT code, HSE06 single point with band energies (14 atoms, 36 k-points, bands at 2 k-points): 43 s on 16 vCPUs (Intel Xeon).", "Our DFT code, r²SCAN single point with band energies (14 atoms, 108 k-points, bands at 4 k-points): 16 s on 4 vCPUs (Intel Xeon).", "Our DFT code, r²SCAN DFPT Γ-point phonons, permittivity and Born charges with their ground state (14 atoms, 54 k-points, further k-points of its own for the field's response): 34 s on 16 vCPUs (AMD EPYC).", "pydefect, finite-size charge corrections, 14 runs: 2 to 3 s each on 4 vCPUs, summing to 31 s.", "Its runs, timed or not, include those on the perfect crystal, and the semilocal search for the defect's structures."]}}